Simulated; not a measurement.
{"formula": "Y3Mg3AgAu2", "space_group": "P-62m", "property": "surface energy and work function", "of": {"face": "(1 1 -2 1)", "terminations": ["2 Au, with 2 Y at 0.23 Å beneath it as cut", "MgAg, with Y at 0.47 Å beneath it as cut"]}, "method": {"name": "r²SCAN on a slab", "program": "dft", "known_error": "In our r²SCAN tests, work functions were 0.2 eV too low on average and up to 0.7 (37 faces of 16 crystals), and five elements' mean surface energies within 21% of measurement; compounds' are untested."}, "notes": ["The surface stress is rough: in our test on one face of a metal, it went from 0.8 to 1.9 N/m with the mesh and the thickness.", "The cut breaks 12.1 Y–Mg (3.27 to 3.43 Å), 8.1 Y–Au (3.06 Å), 4.0 Mg–Ag (2.77 Å), 2.7 Mg–Au (2.95 Å), 2.7 Mg–Mg (3.31 Å) and 1.3 Y–Ag (3.20 Å) bonds per nm², for the two new faces together.", "The slab's two sides differ, so its energy and stress are their means, and any pair of numbers is in the order of the terminations.", "The slab is bare and stoichiometric. A learned potential (PET-OMat) chose its cut and starting positions, from which r²SCAN relaxed it, with its middle held. A reconstruction may have been missed, and no other thickness was tried.", "The values leave out spin–orbit coupling."], "structure": {"cell": {"a": 7.694, "c": 4.013}, "sites": [["Y", "3f", 0.4158, 0, 0], ["Mg", "3g", 0.7518, 0, 0.5], ["Ag", "1a", 0, 0, 0], ["Au", "2d", "1/3", "2/3", 0.5]], "relaxed_in": "r²SCAN", "starting_structure": "a calculated one from the Open Quantum Materials Database", "slab": {"atoms": 36, "thickness_A": 11.1, "surface_cell": {"a": 8.68, "b": 8.68, "gamma": 100.3}}}, "values": {"mean_surface_energy_J_per_m2": 1.07, "work_function_eV": [3.52, 3.72], "mean_tensile_surface_stress_averaged_over_directions_N_per_m": 0.5, "outer_atoms_move_out_from_slab_middle_A": [{"Au": -0.23}, {"Mg": -0.03, "Ag": -0.05}]}, "ground_state": {"method": "r²SCAN", "program": "dft", "energy_above_hull_meV_per_atom": 0, "magnetic_order": "none"}, "notes_on_the_results": {"notes": ["Another cut of this face gives 1.13 J/m², as the mean of its two sides."]}, "run_times": {"this_property": ["The learned potential PET-OMat, first guess at the structure, which DFT may not use (9 atoms): 11 s on 4 vCPUs (AMD EPYC).", "The learned potential PET-OMat, screening and relaxations of candidate slabs, 3 runs (at most 112 atoms): from 16 s (1 face) to 2.5 min (10 faces) on 16 vCPUs, summing to 3.3 min.", "r²SCAN relaxation in a fixed cell, 6 runs (cell with vacuum): from 21 s (27 atoms, 25 k-points, 4 steps) to 8.3 min (72 atoms, 15 k-points, 7 steps) on 16 vCPUs (Intel Xeon), summing to 14 min.", "r²SCAN single point, 8 runs: from 41 s (27 atoms, 64 k-points, cell with vacuum) to 5.7 min (72 atoms, 28 k-points, cell with vacuum) on 16 vCPUs (Intel Xeon), summing to 19 min.", "r²SCAN single point, 3 runs (9 atoms): from 41 s (1,088 k-points) to 2.5 min (1,176 k-points) on 4 vCPUs (Intel Xeon), summing to 5.5 min.", "Together these used 9.9 vCPU-hours.", "These runs were for 6 cuts of its faces together."]}}